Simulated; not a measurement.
{"formula": "Tl2MnHf2S6", "space_group": "C2/m", "property": "electric field gradients and quadrupole couplings", "method": {"name": "r²SCAN", "program": "dft", "known_error": "In our tests on 74 crystals, none a known magnet or with a U, 83 quadrupole couplings lay typically 10% from the measured ones, but small ones can be far off, and in four salts with nearly degenerate d orbitals Fe's Mössbauer splittings were mostly 1.6 to 3 times too large."}, "notes": ["The gradients are for atoms at rest. Vzz is the tensor's principal value of largest size. A coupling is the size of eQVzz/h, for the isotope's tabulated quadrupole moment Q (Stone, IAEA, INDC(NDS)-0833, 2021). A site's number counts its element's sites in the structure's order.", "Spin–orbit coupling is left out, which can move the gradients at and beside Tl and Hf. In our tests it moved some heavy elements' by next to nothing, and Bi's in Bi₂Se₃ by over half.", "We haven't compared a gradient at Tl with measurement, so the known error doesn't cover it.", "The gradients are those of the magnetic state, whose order, uneven filling of the orbitals or slight distortion can give a site a gradient or an asymmetry that the structure's symmetry forbids. Where it makes a site's atoms differ, the largest is given. An NQR line leaves out the hyperfine field of that order, which would split it.", "The remaining notes are on the crystal's structure and ground state.", "r²SCAN can choose the wrong magnetic order, or give one to a crystal that really has none."], "caution": "Some of these results are doubtful; see the notes after them.", "values": {"sites": {"Tl": {"Vzz_1e21_V_per_m2": -9.97, "asymmetry": 0.17}, "Mn": {"Vzz_1e21_V_per_m2": -1.12, "asymmetry": 0.58, "Vzz_axis": "towards a neighbouring S", "isotope": "55Mn", "quadrupole_coupling_size_MHz": 8.9, "highest_NQR_line_MHz": 2.52}, "Hf": {"Vzz_1e21_V_per_m2": 1.45, "asymmetry": 0.71, "isotope": "177Hf", "quadrupole_coupling_size_MHz": 118, "highest_NQR_line_MHz": 23.9}, "S1": {"Vzz_1e21_V_per_m2": -0.66, "asymmetry": 1.0, "isotope": "33S", "quadrupole_coupling_size_MHz": 1.1, "highest_NQR_line_MHz": 0.636}, "S2": {"Vzz_1e21_V_per_m2": 1.8, "asymmetry": 0.9, "isotope": "33S", "quadrupole_coupling_size_MHz": 3.02, "highest_NQR_line_MHz": 1.71}}}, "structure": {"cell": {"a": 6.412, "b": 11.126, "c": 7.886, "beta": 105.32}, "sites": [["Tl", "4g", 0, 0.1642, 0], ["Mn", "2c", 0, 0, 0.5], ["Hf", "4h", 0, 0.3332, 0.5], ["S", "4i", 0.2789, 0, 0.3141], ["S", "8j", 0.232, 0.1707, 0.6882]], "relaxed_in": "r²SCAN", "starting_structure": "a calculated one from the Alexandria database"}, "ground_state": {"method": "r²SCAN", "program": "dft", "energy_above_hull_meV_per_atom": 0, "magnetic_order": "antiferromagnetic"}, "notes_on_the_results": {"notes": ["By Löwdin's projections, Mn's d orbitals hold 5.34 electrons, and dxy + dx²−y² − (dxz + dyz)/2 − dz² is −0.02, with z along the axis of Vzz. These counts move charge from anions to cations, so they compare only between sites with like neighbours, and to about 0.03 electron. A positive imbalance makes Vzz more positive, but uneven p orbitals, which aren't counted, often outweigh it.", "Where the asymmetry is near 1, Vzz's sign and axis say little.", "The remaining notes are on the crystal's structure and ground state.", "Without a U, the gap in r²SCAN of a compound with moments on an open d shell can be several times too narrow."]}, "run_times": {"this_property": ["r²SCAN single point with electric field gradients (22 atoms, 90 k-points, spin-polarised): 61 s on 16 vCPUs (Intel Xeon).", "r²SCAN single point (22 atoms, 90 k-points, spin-polarised): 2.5 min on 16 vCPUs (Intel Xeon).", "Together these used 56 vCPU-minutes."]}}